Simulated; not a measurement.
{"formula": "AuScSnS3", "space_group": "Cmcm", "property": "band gap under pressure", "method": {"name": "r²SCAN, from cells of slightly less and more volume with the shape and atoms relaxed, at 0 K", "program": "dft", "known_error": "In our tests of r²SCAN on nine mostly stiff crystals without moments, the gap's dE/d ln V was on average 1.0 eV from the measured one and its dE/dP 7 meV per GPa, though a soft crystal's error per GPa can be many times that."}, "notes": ["The slopes leave out spin–orbit coupling, which can change them."], "structure": {"cell": {"a": 3.824, "b": 14.033, "c": 10.024}, "sites": [["Au", "4c", 0, 0.3418, 0.25], ["Sc", "4a", 0, 0, 0], ["Sn", "4c", 0, 0.6839, 0.25], ["S", "4c", 0, 0.0511, 0.25], ["S", "8f", 0, 0.3751, 0.0217]], "relaxed_in": "r²SCAN", "starting_structure": "a calculated one from the Open Quantum Materials Database"}, "values": {"gap_slope_with_pressure_meV_per_GPa": -116, "gap_slope_with_log_volume_eV": 5.86, "least_direct_gap_slope_with_log_volume_eV": 3.52, "hydrostatic_bulk_modulus_GPa": 50.5}, "ground_state": {"method": "r²SCAN", "program": "dft", "energy_above_hull_meV_per_atom": 39, "band_gap_eV": 0.67, "band_gap_with_spin_orbit_eV": 0.62, "magnetic_order": "none"}, "notes_on_the_results": {"notes": ["With 2% less and more volume (steps of 0.02 in ln V), and the shape and atoms relaxed, the pressure changes by +1.06 and −0.96 GPa, which is a bulk modulus of 50.5 GPa. Each 1% of volume changes a by 0.33%, b by 0.56% and c by 0.11%.", "The r²SCAN gap changes by −117 meV when squeezed and by +118 meV when stretched, so dE/d ln V is 5.86 eV and dE/dP is −116.1 meV per GPa.", "The least direct gap changes by −70 meV when squeezed and by +71 meV when stretched, so its dE/d ln V is 3.52 eV and its dE/dP is −69.6 meV per GPa.", "The remaining notes are on the crystal's structure and ground state.", "At its size, the gap in r²SCAN is typically 20 to 40% too narrow, by our tests, and can be under half the real one."]}, "run_times": {"this_property": ["r²SCAN relaxation in a fixed cell, 6 runs (12 atoms, 144 k-points): from 9 s (3 steps) to 15 s (5 steps) on 16 vCPUs (AMD EPYC), summing to 77 s.", "r²SCAN single point with band energies, 3 runs (12 atoms, 96 k-points): from 12 s (bands at 30 k-points) to 16 s (bands at 28 k-points) on 4 vCPUs (AMD EPYC), summing to 43 s.", "Together these used 23 vCPU-minutes."]}}